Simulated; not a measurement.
{"title": "HCl breaking the last Si–O back bond of (*O)SiF₃, on amorphous SiO₂ with 1.4 free OH per nm² (after 2 HF), at site 1", "sort": "cleavage of the last back bond", "process": "chemical etching, by neutral molecules or atoms in a vacuum, with no ions, light or solvent", "equation": "(*O)SiF₃ + HCl(g) → *OH + SiClF₃(g)", "notation": "A star marks an atom that is bound to the rest of the solid, a dot a dangling bond, and (g) one molecule or atom in the gas.", "surface": "amorphous SiO₂ with 1.4 free OH per nm². On the reacting Si atom, F took the place of OH. The surface had already been through (*O)₃SiF + HF(g) → (*O)₂SiF₂ + *OH. Then came (*O)₂SiF₂ + HF(g) → (*O)SiF₃ + *OH. Each earlier step gave the lowest such product that a search found, whatever its barrier. The values are those of this slab's site 1 alone, and a glass's other sites can differ widely, even with the same formula.", "molecules": ["HCl, hydrogen chloride"], "series": [{"series": "A molecule breaks one of a surface atom's bonds (the proton's relay: none; the surface: amorphous SiO₂ with 1.4 free OH per nm²; the site: 1; the bond: to *O (a back bond); the atom's end groups: F₃; the atom's bonds to the solid: 1; the earlier steps: 2 × HF)", "what_changes": "the etchant", "here": "HCl"}, {"series": "A molecule breaks one of a surface atom's bonds (the etchant: HCl; the proton's relay: none; the atom's end groups: F₃; the atom's bonds to the solid: 1; the earlier steps: 2 × HF; the kind of bond: one to the solid)", "what_changes": "the surface and its site", "here": "amorphous SiO₂ with 1.4 free OH per nm²; site 1; (*O)SiF₃; bond to *O (a back bond)"}, {"series": "A molecule breaks one of a surface atom's bonds (the etchant: HCl; the proton's relay: none; the surface: amorphous SiO₂ with 1.4 free OH per nm²; the site: 1; the atom's end groups at first: F; the kind of bond: one to the solid; the earlier steps' gas: HF)", "what_changes": "the number of earlier steps on that atom", "here": "2, (*O)SiF₃, bond to *O (a back bond)"}], "method": {"slab": "The slab was cut from a glass that the learned potential PET-MAD-S 1.6 quenched from the melt, and that r²SCAN+rVV10 relaxed to zero stress. Its lower part is held, and the cut bonds there are capped with H or OH. That potential chose which silanols to condense, and annealed the top, and r²SCAN+rVV10 then chose among several forms. For this record DFT relaxed all but the 34 held atoms of the slab's 98 (Si₂₉H₉O₅₇F₃), in a periodic cell of 12.05 by 12.04 Å at 91° (1.45 nm²) that is 25 Å high. The cell's sides and the held atoms' places were set beforehand, with our DFT code, another plane-wave PAW code.", "dft": "Plane-wave PAW DFT in VASP 6.6.1, with a cutoff of 500 eV, the Γ point alone, Gaussian smearing of 0.01 eV and a dipole correction. Each gas is one molecule in a box, at the same cutoff. The PAW datasets are VASP's Cl_h, F_GW_new, H_GW, O_GW_new and Si, whose projectors are applied in real space on slabs. Structures were converged on r²SCAN+rVV10's own forces, to 0.03 eV/Å unless a doubt says otherwise, by our optimiser, in which a learned potential only chooses the next point. Each energy is then a single point from a fresh start, with its total moment held at a whole number. Where a closed shell on a slab had orbitals that polarise easily, or a narrow gap, a start with opposed moments was tried too, and a triplet if that won, if the gap was narrow or, in r²SCAN+rVV10, if one atom had filled and empty levels close together. A molecule with a small gap was tried at other total moments. Other methods began from r²SCAN+rVV10's moments, and on a slab kept an open shell's total. The lowest state is given, and that search can miss a lower one. The values in HSE06-D3(BJ), rev-vdW-DF2 and RPBE are such single points on r²SCAN+rVV10's structures, and not those methods' own minima or saddles. RPBE has no dispersion term, so can put a state that dispersion binds, as it does a large adsorbed molecule, far too high. Short launches in RPBE start each run, seed its spins, and print the charges of r²SCAN+rVV10's orbitals, which they then hold still. Their energies and forces, of which VASP can warn, aren't used. HSE06's exact exchange is on VASP's coarser grid (PRECFOCK = Fast), which by an estimate puts about 1% of such cases off by 0.02 to 0.05 eV, or over 10% of a small value.", "search": "Paths were searched with the potential PET-MAD (PET-MAD-S 1.6, learned from r²SCAN without spin), with D3(BJ) added. From 1 choice of reacting atoms it relaxed 223 poses with the bonds half made, tried to climb from 28 of them to saddles, and drove the bonds from 16 other starts, and found 18 paths, repeats included. 3 of the lowest paths were then tried in DFT. The record gives one that runs downhill from the gas if there is one, and otherwise the lowest, preferring those without side reactions. Each saddle has a negative curvature in DFT, and was followed down on both sides. A lower path, or another reaction altogether, may exist. Any barrier between the gas and the path's start wasn't searched for in DFT. Beside those counts, a second search from 40 new starts, with another learned potential, offered DFT one further path. The lowest product was also sought by a second search, from new starts.", "clusters": "A value “on a cluster” is the slab's in HSE06-D3(BJ), plus the named method's less HSE06-D3(BJ)'s on H4ClF3OSi2, which is cut from each structure around the reacting atoms, with H on its 3 cut bonds. A gas is its own cluster. Those runs are PySCF's, all-electron and scalar-relativistic (X2C), with density fitting and no counterpoise correction. The functionals are in x2c-TZVPPall with added diffuse functions, and the VV10 and rVV10 terms are evaluated on densities that were converged without them. CCSD(T) is on restricted Hartree–Fock orbitals in x2c-TZVPPall, with a frozen core, and without the empty natural orbitals that MP2 and HSE06 hardly fill. MP2 adds those orbitals and the step to x2c-QZVPPall with diffuse functions, without extrapolating. Whatever the cluster leaves out, such as most of a molecule's binding by dispersion, stays the hybrid's. As a test of the cut, the change from r²SCAN+rVV10 to HSE06-D3(BJ) in the barrier differs by 0.01 eV between cluster and slab, or 1% of that value. In six steps of deposition, ωB97M-V's values on a cluster lay a mean 0.07 eV (6%) from its values on the whole slab in our DFT code, mostly binding more, and 0.19 eV (25%) for one adsorption.", "zero_point_terms": "They are harmonic, from the vibrations of 8 atoms at and around the reacting bonds, with all the others held. DFT's are from central differences of 0.03 Å, which soften the turning of an X–H, so that a free H₂'s or HF's reads up to about 200i cm⁻¹. "}, "known_errors": ["Where 17 saddles from the same search were set against experiments, mostly for small molecules on silicon and metals, r²SCAN+rVV10's energy from the gas was off by 0.38 eV on average (70% of their mean size), and too low in 16. Against seven measured activation energies of eliminations from silanes, halodisilanes and germanes in the gas, r²SCAN+rVV10 with zero-point terms was off by 0.18 eV on average (8%), and missed our mark on the changes between like reactions (0.28 eV off, or about 100% of their mean size). On those molecules ωB97M-V (7%) and CCSD(T) (5%) met our marks. The highest step of one atom's removal didn't predict the measured activation energies of eight whole etches of Si and SiO₂, and missed our mark. Three of those, all by halogens or their atoms, had a stage for which no path to a stable product was found, and the other five were off by 0.8 eV on average (about 80%). These checks, and any counts of repeated searches, are from calculations in our DFT code, another code. The quickest 26 of 28 steps that were searched afresh in both codes had the same sort of outcome, though in one a search found only a part of the path. Their r²SCAN+rVV10 barriers and other energies differed by a mean 0.018 eV (under 2%), and by at most 0.05 eV but for two reaction energies (0.13 and 0.28 eV), whose searches probably found different products. The other 2 weren't compared.", "In a random 44 steps with a whole barrier, a harder search from another seed moved that by a mean 0.04 eV (3%), and lowered no highest saddle by over 0.05 eV, but in two it found only a barrier 0.3 or 0.5 eV (5 or 48%) higher. Of eight with a partial or stray path, it lowered one by 1.05 eV (75% of those barriers' mean). Of 11 with no barrier, it gave a saddle in one. ", "Energies are electronic ones, extrapolated to no smearing, with no zero-point, thermal or entropy terms and no spin–orbit coupling. They hold for this slab and coverage, and the slab's size wasn't varied for this case.", "A surface that earlier steps prepared may not be in its lowest form. "], "doubts": ["This is one patch of 1.5 nm² of one glass, whose sites differ from each other and from other patches'. It has strained small rings, and hollows about 5 Å deep. Its two silanols are a vicinal pair, with no hydrogen bond. One top Si is strongly flattened, and may be unusually reactive."], "reacting_bonds": {"mechanism_searched": "The reacting Si atom gains Cl, and the O atom from which it parts gains H.", "site_and_mechanism": "directly", "bonds_to_form": ["Si79–Cl99", "O70–H100"], "bonds_to_break": ["Cl99–H100", "Si79–O70"]}, "outcome": "One saddle was found on the path.", "values": [{"quantity": "barrier", "definition": "The energy of the saddle less that of the adsorbed complex. The path itself starts 0.08 eV above the latter, and no barrier between those two was calculated.", "eV": {"r²SCAN+rVV10": 1.26, "CCSD(T) on a cluster": 1.52, "HSE06-D3(BJ)": 1.32, "rev-vdW-DF2": 1.23, "RPBE": 1.29, "ωB97M-V on a cluster": 1.39}, "agreement": "The slab's 3 methods with dispersion span 0.09 eV, or 7% of r²SCAN+rVV10's value.", "zero_point_term_to_add_eV": {"r²SCAN+rVV10": 0.01}}, {"quantity": "saddle's energy from the gas", "definition": "The energy of the saddle less that of the reactants apart. It's negative where the saddle lies below the gas's level.", "eV": {"r²SCAN+rVV10": 0.84, "CCSD(T) on a cluster": 1.16, "HSE06-D3(BJ)": 0.93, "rev-vdW-DF2": 0.86, "RPBE": 1.4, "ωB97M-V on a cluster": 1.01}, "agreement": "The slab's 3 methods with dispersion agree on the sign, and span 0.09 eV, or 11% of r²SCAN+rVV10's value. RPBE, without dispersion, has the same sign as r²SCAN+rVV10.", "zero_point_term_to_add_eV": {"r²SCAN+rVV10": 0.07}}, {"quantity": "reverse barrier", "definition": "The energy of the saddle less that of the path's end.", "eV": {"r²SCAN+rVV10": 0.8, "CCSD(T) on a cluster": 0.98, "HSE06-D3(BJ)": 0.86, "rev-vdW-DF2": 0.77, "RPBE": 0.98, "ωB97M-V on a cluster": 0.91}, "agreement": "The slab's 3 methods with dispersion span 0.09 eV, or 11% of r²SCAN+rVV10's value.", "zero_point_term_to_add_eV": {"r²SCAN+rVV10": -0.05}}, {"quantity": "largest rise", "definition": "Each method's own largest rise from one state to a later one, between the reactants and the products, among the states that it calculated. In r²SCAN+rVV10 it's from the adsorbed complex to the saddle.", "eV": {"r²SCAN+rVV10": 1.26, "CCSD(T) on a cluster": 1.52, "HSE06-D3(BJ)": 1.32, "rev-vdW-DF2": 1.23, "RPBE": 1.4, "ωB97M-V on a cluster": 1.39}, "agreement": "The slab's 3 methods with dispersion span 0.09 eV, or 7% of r²SCAN+rVV10's value.", "zero_point_term_to_add_eV": {"r²SCAN+rVV10": 0.01}}, {"quantity": "adsorption energy", "definition": "The energy of the adsorbed complex less that of the reactants apart. It's negative where the gas binds, before it reacts. Only places near the reacting sites were searched.", "eV": {"r²SCAN+rVV10": -0.41, "CCSD(T) on a cluster": -0.37, "HSE06-D3(BJ)": -0.39, "rev-vdW-DF2": -0.37, "RPBE": 0.11, "ωB97M-V on a cluster": -0.38}, "agreement": "The slab's 3 methods with dispersion agree on the sign, and span 0.04 eV, or 10% of r²SCAN+rVV10's value. RPBE, without dispersion, has the opposite sign to r²SCAN+rVV10.", "zero_point_term_to_add_eV": {"r²SCAN+rVV10": 0.06}}, {"quantity": "reaction energy", "definition": "The energy of the products apart less that of the reactants apart. It's negative where the step releases energy. The surface after was relaxed from this path's end, and may not be in its lowest form.", "eV": {"r²SCAN+rVV10": 0.59, "CCSD(T) on a cluster": 0.69, "HSE06-D3(BJ)": 0.59, "rev-vdW-DF2": 0.52, "RPBE": 0.13, "ωB97M-V on a cluster": 0.63}, "agreement": "The slab's 3 methods with dispersion agree on the sign, and span 0.07 eV, or 12% of r²SCAN+rVV10's value. RPBE, without dispersion, has the same sign as r²SCAN+rVV10.", "zero_point_term_to_add_eV": {"r²SCAN+rVV10": 0.09}}, {"quantity": "reaction energy before anything leaves", "definition": "The energy of the path's end less that of the reactants apart.", "eV": {"r²SCAN+rVV10": 0.04, "CCSD(T) on a cluster": 0.17, "HSE06-D3(BJ)": 0.07, "rev-vdW-DF2": 0.09, "RPBE": 0.42, "ωB97M-V on a cluster": 0.1}, "agreement": "The slab's 3 methods with dispersion agree on the sign, and span 0.05 eV. RPBE, without dispersion, has the same sign as r²SCAN+rVV10.", "zero_point_term_to_add_eV": {"r²SCAN+rVV10": 0.11}}, {"quantity": "desorption energy of what leaves", "definition": "The energy of the products apart less that of the path's end. It includes the surface's relaxation afterwards, and no barrier to it was searched for.", "eV": {"r²SCAN+rVV10": 0.55, "CCSD(T) on a cluster": 0.51, "HSE06-D3(BJ)": 0.52, "rev-vdW-DF2": 0.43, "RPBE": -0.29, "ωB97M-V on a cluster": 0.53}, "agreement": "The slab's 3 methods with dispersion agree on the sign, and span 0.12 eV, or 22% of r²SCAN+rVV10's value. RPBE, without dispersion, has the opposite sign to r²SCAN+rVV10.", "zero_point_term_to_add_eV": {"r²SCAN+rVV10": -0.02}}], "rate_constants": {"about": "log₁₀ of rates in s⁻¹ over one saddle at one site, by harmonic transition-state theory. Each takes its method's energies, and r²SCAN+rVV10's quantum vibrations of the atoms that the zero-point terms cover, with those under 50 cm⁻¹ raised to that. The spread is that of the methods with dispersion. It isn't the whole error, since tunnelling, other paths, anharmonic motion and the other atoms' entropy are left out. None is given where a barrier is too low for the theory, or from a molecule that the method binds by under 3kT. They haven't been checked against measurements, and aren't rates of growth or etching.", "tables": [{"of": "From the gas over the saddle. It's for a free site and an ideal gas at 1 Torr, and holds while adsorbed molecules mostly desorb again. None is given where they would mostly fill the site.", "rates": [{"celsius": 25, "log10_per_second": {"r²SCAN+rVV10": -13.1, "CCSD(T) on a cluster": -18.4, "HSE06-D3(BJ)": -14.7, "rev-vdW-DF2": -13.4, "RPBE": -22.5, "ωB97M-V on a cluster": -16.0}, "spread_in_decades": 5.3}, {"celsius": 250, "log10_per_second": {"r²SCAN+rVV10": -6.7, "CCSD(T) on a cluster": -9.7, "HSE06-D3(BJ)": -7.6, "rev-vdW-DF2": -6.9, "RPBE": -12.0, "ωB97M-V on a cluster": -8.3}, "spread_in_decades": 3.0}, {"celsius": 600, "log10_per_second": {"r²SCAN+rVV10": -3.2, "CCSD(T) on a cluster": -5.0, "HSE06-D3(BJ)": -3.7, "rev-vdW-DF2": -3.3, "RPBE": -6.4, "ωB97M-V on a cluster": -4.2}, "spread_in_decades": 1.8}]}, {"of": "From the adsorbed complex over the saddle. The molecule can desorb instead, so this doesn't rank gases by how readily they react.", "rates": [{"celsius": 25, "log10_per_second": {"r²SCAN+rVV10": -9.6, "CCSD(T) on a cluster": -14.1, "HSE06-D3(BJ)": -10.7, "rev-vdW-DF2": -9.2, "RPBE": null, "ωB97M-V on a cluster": -11.9}, "spread_in_decades": 4.9}, {"celsius": 250, "log10_per_second": {"r²SCAN+rVV10": -0.5, "CCSD(T) on a cluster": -3.1, "HSE06-D3(BJ)": -1.1, "rev-vdW-DF2": -0.3, "RPBE": null, "ωB97M-V on a cluster": -1.8}, "spread_in_decades": 2.8}, {"celsius": 600, "log10_per_second": {"r²SCAN+rVV10": 4.3, "CCSD(T) on a cluster": 2.8, "HSE06-D3(BJ)": 4.0, "rev-vdW-DF2": 4.5, "RPBE": null, "ωB97M-V on a cluster": 3.5}, "spread_in_decades": 1.7}]}, {"of": "Backwards from the path's end over the saddle. The molecule can desorb instead, so this doesn't rank gases by how readily they react.", "rates": [{"celsius": 25, "log10_per_second": {"r²SCAN+rVV10": -0.8, "CCSD(T) on a cluster": -3.9, "HSE06-D3(BJ)": -1.9, "rev-vdW-DF2": -0.3, "RPBE": null, "ωB97M-V on a cluster": -2.8}, "spread_in_decades": 3.6}, {"celsius": 250, "log10_per_second": {"r²SCAN+rVV10": 4.5, "CCSD(T) on a cluster": 2.7, "HSE06-D3(BJ)": 3.9, "rev-vdW-DF2": 4.8, "RPBE": null, "ωB97M-V on a cluster": 3.4}, "spread_in_decades": 2.1}, {"celsius": 600, "log10_per_second": {"r²SCAN+rVV10": 7.3, "CCSD(T) on a cluster": 6.2, "HSE06-D3(BJ)": 6.9, "rev-vdW-DF2": 7.4, "RPBE": null, "ωB97M-V on a cluster": 6.6}, "spread_in_decades": 1.2}]}]}, "notes": ["A separate search over sites and conformers found no product of this equation alone that lies more than 0.05 eV below this path's."], "states": {"about": "All of these are r²SCAN+rVV10's, unless a key names another method. An atom's number is its place in the cell, and a bonded neighbour is any atom within about 1.3 times the sum of the covalent radii, which at a saddle can be a mere contact. Energies count from the surface before the step, with any arriving gas far away. An imaginary wavenumber is from DFT's curvature along a direction that the optimiser's model gave, so its size is roughly a lower limit. Stiff vibrations are the harmonic ones above 1300 cm⁻¹, of the atoms around the reacting bonds alone. A slab's gap and edges are those of the whole thin slab at its k-points, surface states and underside included, so they aren't the material's own. Where a molecule has no bound empty level, its LUMO is a state of its box. The dipole is the whole cell's, and is positive where its positive end is on top. Bader's charges are from VASP's smooth valence density, in basins that critic2 found, and in tests lay up to 0.23 e from those of our DFT code (about 6% of Si's, and 10% of H's). ", "in_order": [{"state": "the surface before the step", "is": "a minimum", "lengths_Å": {"Si79–O70": 1.59}, "bonded_neighbours_Å": {"O70": "Si79 1.59, Si72 1.63", "Si79": "F97 1.56, F94 1.57, F95 1.58, O70 1.59"}, "bader_charges_e": {"O70": -1.61, "Si79": 3.28}, "gap_eV": {"r²SCAN+rVV10": 5.65, "HSE06-D3(BJ)": 6.79}, "band_edges_from_the_vacuum_eV": {"r²SCAN+rVV10": {"highest_filled": -7.97, "lowest_empty": -2.32}, "HSE06-D3(BJ)": {"highest_filled": -8.91, "lowest_empty": -2.13}}, "dipole_e_Å": -0.83, "angles_deg": {"Si79–O70–Si72": 144}}, {"state": "the arriving gas", "is": "a molecule of HCl", "lengths_Å": {"Cl99–H100": 1.28}, "stiff_vibrations_per_cm": [2979], "bonded_neighbours_Å": {"Cl99": "H100 1.28", "H100": "Cl99 1.28"}, "bader_charges_e": {"Cl99": -0.3, "H100": 0.3}, "homo_lumo_gap_eV": {"r²SCAN+rVV10": 7.79, "HSE06-D3(BJ)": 8.3}}, {"state": "the adsorbed complex", "is": "a minimum off the path, the lowest that was found with the gas whole, which may lie at another site", "energy_eV": -0.41, "lengths_Å": {"Cl99–H100": 1.31, "H100–O78": 1.9, "Cl99–H98": 2.36}, "stiff_vibrations_per_cm": [2577], "bonded_neighbours_Å": {"O78": "Si74 1.63, Si71 1.72", "H98": "O68 0.97", "Cl99": "H100 1.31", "H100": "Cl99 1.31"}, "bader_charges_e": {"O78": -1.6, "H98": 0.65, "Cl99": -0.41, "H100": 0.41, "sum over the atoms from the gas": -0.01}, "gap_eV": {"r²SCAN+rVV10": 5.89, "HSE06-D3(BJ)": 7.01}, "dipole_e_Å": -0.81}, {"state": "the path's start", "is": "a minimum", "energy_eV": -0.34, "lengths_Å": {"Si79–Cl99": 3.62, "O70–H100": 3.46, "Cl99–H100": 1.28, "Si79–O70": 1.59}}, {"state": "the saddle", "is": "a saddle", "energy_eV": 0.84, "lengths_Å": {"Si79–Cl99": 2.56, "O70–H100": 1.07, "Cl99–H100": 1.74, "Si79–O70": 1.73}, "angles_deg": {"H100–Cl99–Si79": 56, "O70–Si79–Cl99": 72, "Cl99–H100–O70": 136, "Si79–O70–H100": 96}, "imaginary_wavenumber_per_cm": 219, "stiff_vibrations_per_cm": [2144], "bonded_neighbours_Å": {"O70": "H100 1.07, Si72 1.71, Si79 1.73", "Si79": "F97 1.56, F95 1.57, F94 1.59, O70 1.73, Cl99 2.56", "Cl99": "Si79 2.56", "H100": "O70 1.07"}, "bader_charges_e": {"O70": -1.55, "Si79": 3.25, "Cl99": -0.68, "H100": 0.64}, "gap_eV": {"r²SCAN+rVV10": 5.48, "HSE06-D3(BJ)": 6.38}, "dipole_e_Å": -1.07}, {"state": "the path's end", "is": "a minimum", "energy_eV": 0.04, "lengths_Å": {"Si79–Cl99": 2.01, "O70–H100": 0.96, "Cl99–H100": 3.35, "Si79–O70": 3.07}, "stiff_vibrations_per_cm": [3838], "bonded_neighbours_Å": {"O70": "H100 0.96, Si72 1.63", "Si79": "F94 1.56, F97 1.57, F95 1.57, Cl99 2.01", "Cl99": "Si79 2.01", "H100": "O70 0.96"}, "bader_charges_e": {"O70": -1.45, "Si79": 3.22, "Cl99": -0.74, "H100": 0.66}, "gap_eV": {"r²SCAN+rVV10": 5.66, "HSE06-D3(BJ)": 6.79}, "dipole_e_Å": -0.59}, {"state": "the surface after the step", "is": "a minimum", "lengths_Å": {"O70–H100": 0.96}, "stiff_vibrations_per_cm": [3857], "bonded_neighbours_Å": {"O70": "H100 0.96, Si72 1.62", "H100": "O70 0.96"}, "bader_charges_e": {"O70": -1.45, "H100": 0.65}, "gap_eV": {"r²SCAN+rVV10": 5.65, "HSE06-D3(BJ)": 6.77}, "band_edges_from_the_vacuum_eV": {"r²SCAN+rVV10": {"highest_filled": -7.61, "lowest_empty": -1.96}, "HSE06-D3(BJ)": {"highest_filled": -8.55, "lowest_empty": -1.78}}, "dipole_e_Å": -0.55}, {"state": "the leaving gas", "is": "a molecule of SiClF₃", "lengths_Å": {"Si79–Cl99": 2.0}, "bonded_neighbours_Å": {"Si79": "F95 1.57, F94 1.57, F97 1.57, Cl99 2.00", "Cl99": "Si79 2.00"}, "bader_charges_e": {"Si79": 3.22, "Cl99": -0.73}, "homo_lumo_gap_eV": {"r²SCAN+rVV10": 8.68, "HSE06-D3(BJ)": 9.22}}]}, "structures": {"about": "Positions in Å of the reacting groups and the atoms that hold them, with the vacuum along +z. The minima and saddles are r²SCAN+rVV10's. The slab is periodic in its plane, so two bonded atoms may be printed a cell apart.", "the path's start": "O70 7.05 6.66 15.53; Si72 6.76 5.50 14.43; Si79 7.80 8.03 15.84; F94 6.77 9.17 16.10; F95 8.73 8.45 14.64; F97 8.70 7.89 17.12; Cl99 10.44 5.56 15.54; H100 10.02 5.37 16.74", "the saddle": "O70 7.47 6.53 15.72; Si72 6.85 5.50 14.49; Si79 7.86 8.22 15.76; F94 6.46 8.68 15.17; F95 8.85 8.62 14.60; F97 7.89 9.01 17.10; Cl99 9.84 6.94 16.77; H100 8.38 6.19 16.19", "the path's end": "O70 6.92 6.70 15.46; Si72 6.69 5.48 14.40; Si79 8.68 9.12 16.14; F94 7.16 9.34 16.45; F95 8.90 8.74 14.63; F97 9.43 10.44 16.48; Cl99 9.44 7.66 17.30; H100 6.41 6.67 16.27"}, "run_times": ["search for the lowest product with the learned potential PET-MAD and D3(BJ), 3 runs (96 to 100 atoms): 244 to 460 s each on 16 vCPUs (AMD EPYC, Intel Xeon).", "relaxations with the learned potential PET-MAD and D3(BJ) (98 atoms): 526 s on 8 vCPUs (AMD EPYC).", "search for the step's paths with the learned potential PET-MAD and D3(BJ) (100 atoms): 3,061 s on 16 vCPUs (AMD EPYC).", "starts for a second search with the learned potential PET-MAD and D3(BJ) (100 atoms): 485 s on 8 vCPUs (AMD EPYC).", "searches for saddles and their ends with a learned potential, and not DFT (100 atoms): 53 s on one shared H100.", "single points on a second search's paths with the learned potential PET-MAD and D3(BJ) (100 atoms): 72 s on 4 vCPUs (Intel Xeon).", "first guesses at the step's saddles with the learned potential PET-MAD and D3(BJ) (100 atoms): 633 s on 16 vCPUs (AMD EPYC).", "relaxations with a learned potential, and not DFT (95 atoms): 21 s on one shared H100.", "checks of the proposed structures with the learned potential PET-MAD and D3(BJ) (100 atoms): 49 s on 8 vCPUs (AMD EPYC).", "single points of a molecule or a capped cluster in HSE06-D3(BJ), ωB97M-V, r²SCAN+rVV10, in a triple-zeta basis, in PySCF, 7 runs (2 to 11 atoms): 6 to 84 s each on 8 vCPUs (AMD EPYC, Intel Xeon).", "CCSD(T) of a molecule or a capped cluster in a triple-zeta basis, with MP2 in a quadruple-zeta one, in PySCF, 4 runs (2 to 9 atoms): 8 to 68 s each on 8 vCPUs (AMD EPYC, Intel Xeon).", "CCSD(T) of a molecule or a capped cluster in a triple-zeta basis, with MP2 in a quadruple-zeta one, in PySCF, 3 runs (11 atoms): 119 to 197 s each on 16 vCPUs (AMD EPYC, Intel Xeon)."]}